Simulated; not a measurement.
{"formula": "Ba2GeF8", "space_group": "C2/m", "property": "refractive index and optical absorption", "method": {"name": "r²SCAN by independent particles, moved to HSE06's gap, without excitons, local fields, phonons or spin–orbit coupling", "program": "dft", "known_error": "In our tests on 54 crystals with direct gaps over 1.2 eV, it missed the refractive index measured below the gap by 3% on average, while Abbe numbers were about a quarter too high, and absorption near the edge was often only half the measured."}, "notes": ["The onsets rest on HSE06's gap, which is too narrow in such halides, and leave out excitons, which lower a real edge and so take back part of that error. In our tests on five, that gap lay from 1.5 eV under the measured edge of absorption to 0.3 above it.", "The remaining notes are on the crystal's structure and ground state.", "The gap of a halide in r²SCAN is typically 25 to 35% too narrow, by our tests."], "structure": {"cell": {"a": 6.27, "b": 15.02, "c": 4.662, "beta": 130.12}, "sites": [["Ba", "4g", 0, 0.339, 0], ["Ge", "2a", 0, 0, 0], ["F", "4h", 0, 0.2421, 0.5], ["F", "4i", 0.2245, 0, 0.8837], ["F", "8j", 0.2138, 0.0869, 0.3311]], "relaxed_in": "r²SCAN", "starting_structure": "a calculated one from the Alexandria database"}, "values": {"refractive_index_at_long_wavelengths": 1.5, "electronic_permittivity": 2.25, "refractive_index_at_589_nm": 1.51, "refractive_index_at_589_nm_by_polarisation": {"at 8° from a": 1.5, "along b": 1.51, "nearly perpendicular to the ab plane": 1.52}, "birefringence_at_long_wavelengths": 0.015, "birefringence_at_589_nm": 0.015, "abbe_number": 98, "onset_of_direct_absorption_at_1_per_μm_eV": 8.78, "onset_above_band_gap_eV": 0.29, "onset_of_direct_absorption_at_10_per_μm_eV": 9.45, "direct_absorption_at_589_nm_per_μm": 0, "efficiency_of_an_ideal_solar_cell_0.5_μm_thick_by_direct_absorption_percent": 0.0}, "ground_state": {"method": "r²SCAN", "program": "dft", "energy_above_hull_meV_per_atom": 19, "magnetic_order": "none"}, "notes_on_the_results": {"notes": ["Every transition is moved up by 1.39 eV, which makes the least direct gap 8.50 eV, as in HSE06. That is also its band gap.", "The transition across r²SCAN's least direct gap, at Γ, is weak: its Kane energy 2|p|²/m is 0.68 eV, as a mean over polarisations. The first transition at that point whose mean Kane energy is 1 eV or more lies 0.32 eV higher.", "Some polarisation reaches 1 per μm at 8.53 eV, and at 8.82 eV all of them do, a spread of 0.29 eV. The first polarisation lies along a and the last along b, 90° apart.", "Up to 16 eV, the mean ε₂, smoothed, has peaks of 2.1 at 11.6 eV and 3.1 at 13.4 eV."]}, "run_times": {"this_property": ["HSE06 single point with band energies (11 atoms, 32 k-points, bands at 3 k-points): 10 s on 16 vCPUs (AMD EPYC).", "r²SCAN single point with independent-particle optics, 2 runs (11 atoms, 105 k-points): 11 s (1 k-point for the optics, 37 empty bands) and 4.0 min (51 empty bands) on 4 vCPUs (AMD EPYC).", "Together these used 20 vCPU-minutes."]}}